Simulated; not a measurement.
{"formula": "ZnVO(SeO3)2", "space_group": "P2_1/c", "property": "a calculation that gave no result", "of": {"calculation": "magnetocrystalline anisotropy", "settings": {"functional": "r2SCAN", "self-consistent": false}}, "method": {"name": "magnetocrystalline anisotropy, for the crystal as relaxed in r²SCAN+U (U = 1 eV on V)", "program": "dft"}, "notes": ["The remaining notes are on the crystal's structure and ground state.", "r²SCAN+U can choose the wrong magnetic order, or give one to a crystal that really has none.", "A U can give moments to a compound with one d electron that really has none, as it does the metal SrVO₃, and VO₂, whose ions really pair."], "caution": "The crystal's structure or ground state is in some doubt; see the notes after the results.", "structure": {"cell": {"a": 7.444, "b": 12.549, "c": 7.749, "beta": 120.95}, "sites": [["Zn", "4e", 0.2148, 0.008, 0.0108], ["V", "4e", 0.4652, 0.7457, 0.223], ["Se", "4e", 0.0343, 0.2324, 0.1072], ["Se", "4e", 0.3402, 0.0103, 0.659], ["O", "4e", 0.0297, 0.0952, 0.0731], ["O", "4e", 0.1643, 0.7264, 0.1207], ["O", "4e", 0.185, 0.0362, 0.7499], ["O", "4e", 0.2346, 0.2353, 0.572], ["O", "4e", 0.4418, 0.5953, 0.7142], ["O", "4e", 0.4689, 0.7307, 0.0174], ["O", "4e", 0.4992, 0.5926, 0.3094]], "relaxed_in": "r²SCAN+U (U = 1 eV on V)", "starting_structure": "a measured one from the Crystallography Open Database"}, "ground_state": {"method": "r²SCAN+U", "program": "dft", "energy_above_hull_meV_per_atom": 0, "magnetic_order": "ferrimagnetic", "kind_of_order_is_decided_in_this_method": false}, "notes_on_the_results": {"notes": ["The anisotropy is not settled, since second variation couldn't be solved, and self-consistent runs alone aren't made for an order of so low a symmetry. The finest k-mesh has 18 points, with a smearing of 0.05 eV.", "The remaining notes are on the crystal's structure and ground state.", "The magnetic order is undecided, since the lowest states are too close to rank with confidence.", "The gap depends on the order: in r²SCAN+U and on the same k-points, another state, with opposed spins and no net moment, has a gap that is 0.09 eV wider."]}, "run_times": {"this_calculation": ["r²SCAN single point with force-theorem magnetic anisotropy, stopped by an error (44 atoms, 18 k-points, spin-polarised): 5.5 min on 16 vCPUs (AMD EPYC).", "r²SCAN single point (44 atoms, 18 k-points, spin-polarised): 85 s on 16 vCPUs (AMD EPYC).", "pymatgen, Ewald sums of magnetic dipoles: 2 s on 4 vCPUs (AMD EPYC).", "Together these used 1.8 vCPU-hours."]}}